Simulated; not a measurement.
{"property": "migration barrier of a dopant or an impurity", "host": "Ru", "host_structure": "hcp", "guest": "Nb", "defect": "Nb on a site of Ru, paired with a vacancy of Ru", "definition": "The highest point of the lowest path that was found on which the guest can travel without end in at least one direction, counted from the defect's lowest form (a form is a relaxed local minimum). As for diffusion in equilibrium, the path needn't pass through that form, though a guest that starts there has to get out of it first. Only paths on which the vacancy stays within 3.8 Å of the guest's site count, so the path has any way that the vacancy needs round the guest as well as their exchange. It leaves out the energy to form the vacancy.", "method": "Plane-wave PAW DFT in our DFT code, on the host's r²SCAN lattice, with the supercell fixed and all atoms free. Forms were relaxed from many starts and joined by climbing-image elastic bands, in r²SCAN at 420 eV, in 96 sites with 2×2×2 k-points. In all it took 8 relaxations and 16 bands in r²SCAN. r²SCAN's barrier is from single points on the deciding structures, at 520 eV with 4×4×4 k-points. It has no spin polarisation. There is no zero-point, thermal, spin–orbit or added dispersion term.", "known_errors": "r²SCAN missed 10 measured activation energies of solutes in Cu and Al by 0.23 eV on average (at worst 0.56 too low). No other host was checked. The search can miss a lower form or path. A second one, with other random starts and twice the effort, moved 3 of 97 barriers by over 0.1 eV. VASP, on the same structures, came within 0.02 eV of 18 r²SCAN barriers of closed-shell defects in hosts with a gap, on average, and 0.11 at worst.", "migration_barrier_eV": {"r2SCAN": 2.42}, "r2SCAN_barrier_is_for_travel": "in all three dimensions", "highest_hop_in_which_the_guest_moves": {"top_over_the_lowest_form_eV": {"r2SCAN": 0.96}, "top_over_its_own_lower_end_in_r2SCAN_as_relaxed_eV": 1.03}, "diffusion_by_thermal_vacancies": {"about": "The activation energy is the formation energy, less the binding (positive if they attract), plus the migration barrier, all in r²SCAN.", "r2SCAN_vacancy_formation_eV": 2.89, "r2SCAN_binding_of_the_lowest_pair_eV": 0.2, "r2SCAN_activation_energy_eV": 5.11}, "directions": {"about": "These are r²SCAN's as relaxed, and those by extent count from form A. Directions and planes are in the conventional cell, and stand for their equivalents, which together may span more dimensions than one path does. All but the lowest had a lighter search, and so are upper bounds.", "r2SCAN_barriers_by_extent_of_travel_eV": {"in all three dimensions": 2.37}}, "path": {"about": "Structures and energies here are r²SCAN's as relaxed, before the final single points, and energies count from form A. A letter stands for all of a form's copies by symmetry, and a hop may be taken either way. Up to five of the lowest forms are listed, with those on the path. Other atoms than those named may lie well off their sites.", "forms": {"A": {"r2SCAN_energy_eV": 0.0, "is": "Nb on a site of Ru, with a site of Ru empty 2.6 Å from its own. Nearest to the guest are 11 Ru at 2.62 to 2.81 Å."}, "B": {"r2SCAN_energy_eV": 0.08, "is": "Nb on a site of Ru, with a site of Ru empty 2.7 Å from its own. Nearest to the guest are 11 Ru at 2.64 to 2.87 Å."}, "C": {"r2SCAN_energy_eV": 0.18, "is": "Nb on a site of Ru, with a site of Ru empty 3.8 Å from its own. Nearest to the guest are 12 Ru at 2.66 to 2.75 Å."}}, "hops": [{"hop": 1, "between": ["A", "C"], "largest_moves": "Ru by 2.7 Å", "r2SCAN_energies_along_it_eV": [0.0, 0.54, 1.86, 2.37, 2.13, 1.38, 0.66, 0.18], "is_the_highest": true}, {"hop": 2, "between": ["A", "A"], "largest_moves": "Nb by 2.3 Å", "r2SCAN_energies_along_it_eV": [0.0, 0.24, 0.8, 1.03, 0.79, 0.24, 0.0]}], "a_sequence_of_hops_that_repeats": [1, 1, 2], "at_the_highest_saddle": "Nearest to the guest are 12 Ru at 2.64 to 2.81 Å."}, "r2SCAN_as_relaxed_by_sites_in_the_supercell_eV": {"96": 2.37}, "structures": {"about": "The cells are the host's r²SCAN ones. The atoms are those within 4.5 Å of the guest, in Å from it, as r²SCAN relaxed them. The saddle needn't lie beside the lowest form.", "space_group": "P6_3/mmc (194)", "conventional_cell_ang": [[2.704, 0.0, 0.0], [-1.352, 2.342, 0.0], [0.0, 0.0, 4.261]], "supercell_ang": [[10.817, 0.0, 0.0], [-5.408, 9.368, 0.0], [0.0, 0.0, 12.784]], "lowest_form": ["Nb 0.00 0.00 0.00", "Ru -1.49 -0.74 2.03", "Ru -0.10 1.66 2.03", "Ru 1.29 -2.31 -0.15", "Ru 2.65 0.04 -0.15", "Ru 1.28 -0.74 -2.30", "Ru -1.44 -2.33 -0.13", "Ru 1.30 2.41 -0.13", "Ru -1.44 -0.73 -2.26", "Ru -0.09 1.61 -2.26", "Ru -2.81 0.06 -0.14", "Ru -1.45 2.41 -0.14", "Ru -0.08 -3.05 1.99", "Ru 2.60 1.60 1.99", "Ru -2.79 1.61 2.00", "Ru -0.08 -3.06 -2.26", "Ru 2.61 1.60 -2.26", "Ru -2.79 1.61 -2.27", "Ru -0.06 0.04 4.11", "Ru -0.08 0.05 -4.38", "Ru 2.61 -3.06 2.00", "Ru 3.96 -0.72 2.00"], "highest_saddle": ["Nb 0.00 0.00 0.00", "Ru -0.06 1.60 2.09", "Ru 2.66 0.00 -0.07", "Ru -0.05 1.57 -2.20", "Ru 1.32 -0.78 -2.23", "Ru -1.41 -0.78 -2.18", "Ru -1.59 -0.68 2.09", "Ru 1.33 2.38 -0.06", "Ru -1.36 -2.38 0.00", "Ru 1.34 -2.40 -0.16", "Ru -1.42 2.37 -0.08", "Ru -2.80 0.03 -0.07", "Ru 0.53 -1.82 2.08", "Ru 2.66 1.60 2.06", "Ru 2.65 1.56 -2.19", "Ru -0.05 -3.11 -2.20", "Ru -2.79 1.61 2.07", "Ru -2.75 1.57 -2.20", "Ru -0.03 -0.03 4.15", "Ru -0.05 0.00 -4.32"]}, "warnings_in_any_run_including_those_set_aside": {"cutoff_below_recommended": "The cutoff of 420 eV is below the recommended 500 eV.", "neb_end_point": "The last end point has a residual force of 0.176 eV/Å, so the barrier from this end point is underestimated."}, "run_times": ["a stretch of the search, which is many r²SCAN relaxations and elastic bands, in our DFT code, 2 runs (95 atoms): 4,028 to 6,520 s each on 16 vCPUs (AMD EPYC).", "r²SCAN single point, at the higher cutoff and on the finer mesh, in our DFT code, 7 runs (95 atoms): 400 to 530 s each on 16 vCPUs (AMD EPYC).", "r²SCAN relaxation and single point of a cell without the pair, in our DFT code, 3 runs (95 to 96 atoms): 349 to 427 s each on 16 vCPUs (AMD EPYC)."]}